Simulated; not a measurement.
{"formula": "Nd3InC", "space_group": "Pm-3m", "property": "Seebeck coefficient against doping and temperature", "of": {"carriers": "holes"}, "method": {"name": "Boltzmann equation at a constant relaxation time, on r²SCAN's bands with spin–orbit coupling", "program": "VASP 6.6.1 and BoltzTraP2 26.3.1", "known_error": "In our tests on six undoped semimetals at 300 K, it had the wrong sign in four, and missed the measured coefficients by 9 to 177 μV/K. In later tests with our DFT code on ScAs and WSi₂, whose bands overlap by over 1 eV, it had the right signs, and missed their small coefficients by up to 7 μV/K. Our only test on a doped crystal whose bands overlap by over 0.1 eV in r²SCAN was Cu₃SbSe₄, which is really a semiconductor, and there it missed measured coefficients by up to 340 μV/K."}, "notes": ["The bands are VASP's, with its own PAW files, since our DFT code can't give spin–orbit coupling with the PAW files that we made to hold 4f in the core. So their gap without the coupling can differ from the ground state's.", "BoltzTraP2 interpolated the bands from 395 k-points that symmetry leaves distinct, and misses further points near the edges by about 1 meV.", "Each mass is that of one parabolic band with as many holes and the same conductivity or Seebeck coefficient. Those are of the holes alone, and count the undoped crystal's own among them.", "While one sign of carrier conducts, the coefficient depends on how the relaxation time changes with energy, and not on its length. The second set of values has scattering in proportion to the density of states, which in doped crystals missed measurements by more, nearly always falling short, and sometimes had the wrong sign. Among undoped semimetals it had the measured sign in CoSi, NbP, NbAs, TaAs and ScAs, but on r²SCAN's bands not in Fe₂VAl.", "Doping only moves the Fermi level in the static crystal's bands, which is crude at 10²¹ per cm³. Phonon drag and polarons are left out, and whether the crystal can be so doped or so heated isn't calculated.", "The remaining notes are on the crystal's structure and ground state.", "Nd is calculated as trivalent, with its 4f electrons held in the core, so their moment and levels are left out. Its PAW file is pslibrary's, regenerated with an added f projector that was set by agreement with VASP."], "caution": "Some of these results are doubtful; see the notes after them.", "structure": {"cell": {"a": 5.132}, "sites": [["Nd", "3c", 0, 0.5, 0.5], ["In", "1a", 0, 0, 0], ["C", "1b", 0.5, 0.5, 0.5]], "relaxed_in": "r²SCAN", "starting_structure": "a measured one from the Crystallography Open Database"}, "values": {"net_doping_per_cm3": [1e+18, 1e+19, 1e+20, 1e+21], "seebeck_coefficient_microvolt_per_K": {"300 K": [13, 14, 20, 45], "600 K": [25, 26, 31, 65], "900 K": [28, 28, 33, 67]}, "seebeck_coefficient_with_scattering_by_density_of_states_microvolt_per_K": {"300 K": [14, 15, 20, 30], "600 K": [13, 13, 17, 30], "900 K": [-2, -2, 0, 16]}, "conductivity_over_relaxation_time_1e18_per_ohm_m_s": {"300 K": [40, 40, 40, 63], "600 K": [51, 51, 52, 67], "900 K": [64, 64, 65, 76]}, "undoped_seebeck_coefficient_microvolt_per_K": {"300 K": 13, "600 K": 25, "900 K": 27}, "undoped_seebeck_coefficient_with_scattering_by_density_of_states_microvolt_per_K": {"300 K": 14, "600 K": 13, "900 K": -3}, "undoped_conductivity_over_relaxation_time_1e18_per_ohm_m_s": {"300 K": 40, "600 K": 51, "900 K": 64}, "undoped_carriers_of_each_sign_per_cm3": {"300 K": 2.9e+20, "600 K": 4.8e+20, "900 K": 7.4e+20}, "fermi_level_below_the_valence_band_top_eV": {"300 K": [0.11, 0.11, 0.12, 0.2], "600 K": [0.11, 0.11, 0.12, 0.19], "900 K": [0.11, 0.11, 0.11, 0.18]}, "conductivity_mass_in_electron_masses": {"300 K": [0.41, 0.41, 0.41, 0.47], "600 K": [0.48, 0.48, 0.49, 0.55], "900 K": [0.59, 0.59, 0.59, 0.64]}, "seebeck_mass_in_electron_masses": {"300 K": [2.2, 2.2, 2.3, 1.9], "600 K": [2.1, 2.1, 2.1, 2.1], "900 K": [2.2, 2.2, 2.2, 2.3]}, "highest_power_factor_over_relaxation_time_1e10_W_per_m_K2_s": {"300 K": 13, "600 K": 29, "900 K": 34}, "doping_at_that_power_factor_per_cm3": {"300 K": 9e+20, "600 K": 1e+21, "900 K": 1e+21}, "seebeck_coefficient_at_that_power_factor_microvolt_per_K": {"300 K": 46, "600 K": 65, "900 K": 67}, "overlap_of_these_bands_eV": 0.18}, "ground_state": {"method": "r²SCAN", "program": "our DFT code", "energy_above_hull_meV_per_atom": 0, "magnetic_order_without_4f_moments": "none"}, "notes_on_the_results": {"notes": ["The undoped crystal's own electrons and holes change the coefficient by 10 μV/K or more up to 10²¹ per cm³ at 300 K, up to 10²¹ at 600 K and up to 10²¹ at 900 K, and the second set's often at heavier doping and lower temperature too. Those values hang on the overlap, and on giving electrons and holes the same relaxation time. r²SCAN can close a real gap. In our DFT code and without spin–orbit coupling, HSE06 gives these bands no gap.", "The bands have an overlap of 0.18 eV, against an overlap of 0.27 eV without spin–orbit coupling. A narrow gap or an overlap can change much with the method, and these results with it. The 4f electrons of Nd are held in the core. That leaves out their moments, which would scatter the carriers, and their levels, which may lie in the gap and trap them.", "Within 0.3 eV of their top, the valence bands have maxima at R (one valley), at Γ (one valley, 0.01 eV lower), at R (one valley, shared by 2 bands, 0.04 eV lower), at a point near k = (0.15, 0.15, 0) (12 valleys, 0.10 eV lower) and further off at other points. Here k is in the reciprocal axes of the conventional cell. Valleys with a barrier of under 15 meV between them count as one.", "If the real crystal has a gap, even HSE06 may leave it too narrow or closed, since the structure was relaxed without one, which can move the bonds that set it.", "The undoped values hang on the overlap, and the coefficient above all on the assumption that electrons and holes have the same relaxation time. At 900 K the two sets disagree even in its sign, so the bands alone don't settle it.", "The highest power factor is sought among the dopings of 10¹⁷ to 10²¹ per cm³ that give the coefficient the carriers' own sign, and leave the Fermi level within 0.5 eV of the overlap. At 600 and 900 K it is still rising at one of those limits. At 300, 600 and 900 K its coefficient is under 100 μV/K in size, so the carriers' own conduction of heat would leave a poor thermoelectric.", "The remaining notes are on the crystal's structure and ground state.", "Learned potentials relaxed some other structures of this formula and put them higher, and DFT didn't calculate them, so one may still be lower."]}, "run_times": {"this_property": ["VASP, r²SCAN single point, 2 runs (5 atoms): 16 s (32 k-points, light settings) and 77 s (500 k-points) on 4 vCPUs (Intel Xeon).", "VASP, r²SCAN single point with band energies (5 atoms, 500 k-points, bands at 177 k-points): 4.9 min on 4 vCPUs (AMD EPYC).", "VASP, r²SCAN+SOC single point with band energies, 4 runs (5 atoms, 500 k-points): from 4.5 min (bands at 20 k-points) to 18 min (bands at 188 k-points) on 16 vCPUs, summing to 45 min.", "BoltzTraP2, band interpolation and Boltzmann transport (5 atoms, 18 bands, 395 irreducible k-points): 14 s on 4 vCPUs (AMD EPYC).", "BoltzTraP2, band interpolation and search for valleys (5 atoms, 18 bands, 395 irreducible k-points): 11 s on 4 vCPUs (AMD EPYC).", "Together these used 12 vCPU-hours."]}}